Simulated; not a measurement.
{"series": "Core levels of the products of the adsorption of the compounds MCp2 on bare RuAl(110)", "what_changes": "the central atom M", "about": "These values are gathered from the members' own records, and the series may have further members that aren't given here. A pair of members is compared in the methods that have both. The methods disagree on it if two put it in opposite orders, each by more than any stated margin, and it's otherwise too close to tell if one is within that margin. Signs are counted likewise. A percentage is null where the mean size is within the margin. Agreement between methods doesn't show that they're right.", "quantities": [{"quantity": "shift of the named atom's line from the free molecule's, in eV", "methods_and_checks": ["Plane-wave PAW DFT in VASP 6.6.1, as the difference of total energies with and without a core hole, corrected on a surface for the hole's periodic images. Each functional takes the same structure, which r²SCAN+rVV10 in our DFT code relaxed, mostly from a learned potential's proposal. Each element's binding energies are tied to one measured line, so the functionals' agreement on their size shows little, and it's their changes between members that test them. The runs have a frozen core, and on our test molecules r²SCAN's 2p shifts of Al, Si, P and S were on average 6 to 7% larger than all-electron PySCF's, by up to 0.6 eV, and some metals' were off by as large a share or more. A small shift whose initial- and final-state parts nearly cancel can be off by a larger one. A member with unlike atoms of an element gives the sort that its note names. Unless the quantity names an element, that atom can be of another element from one member to the next, as the one that binds comes first. Outside metals each face has its own zero, its vacuum level, so a change of binding energy between faces includes that of their potentials, and spectra wouldn't show it as it stands. Members can differ in their site and coverage, and their own records have the known errors."], "members": [{"member": "MgCp2", "note": "2p3/2 of Mg in C5H5Mg, bonded to 5 C, and to 2 Ru and Al of the surface; counted from free MgCp2's Mg bonded to 10 C; its sort is unchecked against measurements", "r²SCAN": -2.35, "RPBE": -2.38, "PBEsol": -2.22}, {"member": "RuCp2", "note": "3d5/2 of Ru in C10H9Ru, bonded to 8 C, and to 2 Al and 2 Ru of the surface; counted from free RuCp2's Ru bonded to 10 C; its sort is unchecked against measurements", "r²SCAN": -0.96, "RPBE": -1.03, "PBEsol": -0.92}], "agreement": {"margin": 0.1, "all methods": {"on_each_member's_sign": {"agree": 2, "disagree": 0}, "on_each_pair's_order": {"agree": 1, "disagree": 0}}, "RPBE against r²SCAN": {"on_each_member's_sign": {"agree": 2, "disagree": 0}, "on_each_pair's_order": {"agree": 1, "disagree": 0}, "mean_difference": -0.05, "mean_absolute_difference_as_percent_of_the_mean_size": 3.0, "mean_absolute_difference_in_changes_between_members_as_percent_of_their_mean_size": 2.9}, "PBEsol against r²SCAN": {"on_each_member's_sign": {"agree": 2, "disagree": 0}, "on_each_pair's_order": {"agree": 1, "disagree": 0}, "mean_difference": 0.085, "mean_absolute_difference_as_percent_of_the_mean_size": 5.1, "mean_absolute_difference_in_changes_between_members_as_percent_of_their_mean_size": 6.5}}}, {"quantity": "C 1s binding energy from the Fermi level, in eV", "methods_and_checks": ["Plane-wave PAW DFT in VASP 6.6.1, as the difference of total energies with and without a core hole, corrected on a surface for the hole's periodic images. Each functional takes the same structure, which r²SCAN+rVV10 in our DFT code relaxed, mostly from a learned potential's proposal. Each element's binding energies are tied to one measured line, so the functionals' agreement on their size shows little, and it's their changes between members that test them. The runs have a frozen core, and on our test molecules r²SCAN's 2p shifts of Al, Si, P and S were on average 6 to 7% larger than all-electron PySCF's, by up to 0.6 eV, and some metals' were off by as large a share or more. A small shift whose initial- and final-state parts nearly cancel can be off by a larger one. A member with unlike atoms of an element gives the sort that its note names. Unless the quantity names an element, that atom can be of another element from one member to the next, as the one that binds comes first. Outside metals each face has its own zero, its vacuum level, so a change of binding energy between faces includes that of their potentials, and spectra wouldn't show it as it stands. Members can differ in their site and coverage, and their own records have the known errors."], "members": [{"member": "MgCp2", "note": "1s of C in C5H5, bonded to H and 2 C, and to Ru of the surface; its sort is unchecked against measurements", "r²SCAN": 284.33, "RPBE": 284.34, "PBEsol": 284.43}, {"member": "CoCp2", "note": "1s of C in C10H8Co, bonded to 2 C and Co, and to 2 Ru of the surface; its sort is unchecked against measurements", "r²SCAN": 284.39, "RPBE": 284.45, "PBEsol": 284.61}, {"member": "RuCp2", "note": "1s of C in C10H9Ru, bonded to H and 2 C, and to 2 Ru of the surface; its sort is unchecked against measurements", "r²SCAN": 284.66, "RPBE": 284.7, "PBEsol": 284.83}], "agreement": {"margin": 0.1, "all methods": {"on_each_member's_sign": {"agree": 3, "disagree": 0}, "on_each_pair's_order": {"agree": 2, "disagree": 0, "too_close_to_tell": 1}}, "RPBE against r²SCAN": {"on_each_member's_sign": {"agree": 3, "disagree": 0}, "on_each_pair's_order": {"agree": 2, "disagree": 0, "too_close_to_tell": 1}, "mean_difference": 0.0367, "mean_absolute_difference_as_percent_of_the_mean_size": 0.0, "mean_absolute_difference_in_changes_between_members_as_percent_of_their_mean_size": 15.2}, "PBEsol against r²SCAN": {"on_each_member's_sign": {"agree": 3, "disagree": 0}, "on_each_pair's_order": {"agree": 2, "disagree": 0, "too_close_to_tell": 1}, "mean_difference": 0.163, "mean_absolute_difference_as_percent_of_the_mean_size": 0.1, "mean_absolute_difference_in_changes_between_members_as_percent_of_their_mean_size": 36.4}}}, {"quantity": "shift from the substrate's own line, of a surface atom that the species has changed, in eV", "methods_and_checks": ["Plane-wave PAW DFT in VASP 6.6.1, as the difference of total energies with and without a core hole, corrected on a surface for the hole's periodic images. Each functional takes the same structure, which r²SCAN+rVV10 in our DFT code relaxed, mostly from a learned potential's proposal. Each element's binding energies are tied to one measured line, so the functionals' agreement on their size shows little, and it's their changes between members that test them. The runs have a frozen core, and on our test molecules r²SCAN's 2p shifts of Al, Si, P and S were on average 6 to 7% larger than all-electron PySCF's, by up to 0.6 eV, and some metals' were off by as large a share or more. A small shift whose initial- and final-state parts nearly cancel can be off by a larger one. A member with unlike atoms of an element gives the sort that its note names. Unless the quantity names an element, that atom can be of another element from one member to the next, as the one that binds comes first. Outside metals each face has its own zero, its vacuum level, so a change of binding energy between faces includes that of their potentials, and spectra wouldn't show it as it stands. Members can differ in their site and coverage, and their own records have the known errors."], "members": [{"member": "MgCp2", "note": "3d5/2 of surface Ru bonded to 6 Al and 4 Ru, and to 3 C of the species; its sort is unchecked against measurements", "r²SCAN": 0.64, "RPBE": 0.62, "PBEsol": 0.6}, {"member": "CoCp2", "note": "3d5/2 of surface Ru bonded to H, 6 Al and 4 Ru, and to C of the species; its sort is unchecked against measurements", "r²SCAN": 0.45, "RPBE": 0.42, "PBEsol": 0.41}, {"member": "RuCp2", "note": "3d5/2 of surface Ru bonded to 6 Al and 4 Ru, and to 2 C and Ru of the species; its sort is unchecked against measurements", "r²SCAN": 0.46, "RPBE": 0.44, "PBEsol": 0.44}], "agreement": {"margin": 0.1, "all methods": {"on_each_member's_sign": {"agree": 3, "disagree": 0}, "on_each_pair's_order": {"agree": 2, "disagree": 0, "too_close_to_tell": 1}}, "RPBE against r²SCAN": {"on_each_member's_sign": {"agree": 3, "disagree": 0}, "on_each_pair's_order": {"agree": 2, "disagree": 0, "too_close_to_tell": 1}, "mean_difference": -0.0233, "mean_absolute_difference_as_percent_of_the_mean_size": 4.5, "mean_absolute_difference_in_changes_between_members_as_percent_of_their_mean_size": 5.3}, "PBEsol against r²SCAN": {"on_each_member's_sign": {"agree": 3, "disagree": 0}, "on_each_pair's_order": {"agree": 2, "disagree": 0, "too_close_to_tell": 1}, "mean_difference": -0.0333, "mean_absolute_difference_as_percent_of_the_mean_size": 6.5, "mean_absolute_difference_in_changes_between_members_as_percent_of_their_mean_size": 10.5}}}]}